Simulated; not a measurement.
{"formula": "C6H4Br2S3", "space_group": "P2_1/c", "property": "effective masses", "method": {"name": "r²SCAN+rVV10 without spin–orbit coupling or phonons, as the bare bands' conductivity masses, averaged over each edge's carriers at 300 K", "program": "The DFT code and BoltzTraP2 26.3.1", "known_error": "We have no test on crystals of molecules or on bands as narrow as its electrons', whose masses depend strongly on the functional, and whose real carriers often hop as small polarons."}, "notes": ["A carrier's mass is the harmonic mean over directions.", "The distance to the next band is the least at one k-point, among the states within 0.1 eV of the edge.", "Coordinates of k are in the reciprocal axes of the conventional cell.", "The remaining notes are on the crystal's structure and ground state.", "In a crystal of molecules, the gap in r²SCAN+rVV10 was typically 35 to 45% narrower than by G₀W₀ in our tests."], "caution": "Some of these results are doubtful; see the notes after them.", "structure": {"cell": {"a": 13.021, "b": 5.078, "c": 16.497, "beta": 123.68}, "sites": [["C", "4e", 0.0186, 0.2493, 0.1378], ["C", "4e", 0.0991, 0.2431, 0.0982], ["C", "4e", 0.2174, 0.0635, 0.31], ["C", "4e", 0.256, 0.5766, 0.7557], ["C", "4e", 0.2856, 0.5104, 0.9063], ["C", "4e", 0.35, 0.7496, 0.8139], ["H", "4e", 0.0362, 0.5698, 0.3797], ["H", "4e", 0.0444, 0.5829, 0.8929], ["H", "4e", 0.0412, 0.2635, 0.5185], ["H", "4e", 0.1572, 0.0819, 0.6203], ["S", "4e", 0.1052, 0.1904, 0.7675], ["S", "4e", 0.194, 0.5496, 0.6309], ["S", "4e", 0.393, 0.7515, 0.4326], ["Br", "4e", 0.2808, 0.1488, 0.5065], ["Br", "4e", 0.4253, 0.5153, 0.2749]], "relaxed_in": "r²SCAN+rVV10", "starting_structure": "a measured one from the Crystallography Open Database"}, "values": {"electron_mass_mₑ": 4.3, "electron_masses_by_direction_mₑ": {"at 14° from c": 3.0, "along b": 4.4, "at 14° from the normal to the bc plane": 6.8}, "electron_density_of_states_mass_mₑ": 6.5, "effective_density_of_conduction_states_at_300_K_per_cm3": 4.2e+20, "conduction_bottom_at": "near k = (0, 0.25, 0)", "distance_to_the_next_conduction_band_eV": 0.0, "hole_mass_mₑ": 3.0, "hole_masses_by_direction_mₑ": {"at 16° from the normal to the ab plane": 2.0, "along b": 2.2, "at 16° from a": 16}, "hole_density_of_states_mass_mₑ": 5.4, "effective_density_of_valence_states_at_300_K_per_cm3": 3.1e+20, "valence_top_at": "near k = (0.42, 0.47, 0.08)", "distance_to_the_next_valence_band_eV": 0.0}, "ground_state": {"method": "r²SCAN+rVV10", "program": "dft", "energy_above_hull_meV_per_atom": 226, "magnetic_order": "none"}, "notes_on_the_results": {"notes": ["HSE06 puts the conduction bottom near k = (0.04, 0, −0.43), so the electrons' masses may differ from these."]}, "run_times": {"this_property": ["r²SCAN+rVV10 single point with band energies, 7 runs (60 atoms, 12 k-points): from 23 s (bands at 2 k-points) to 4.6 min (bands at 320 k-points) on 16 vCPUs (Intel Xeon), summing to 16 min.", "BoltzTraP2, band interpolation and Boltzmann transport (60 atoms, 16 bands, 435 irreducible k-points): 10 s on 4 vCPUs (Intel Xeon).", "Together these used 4.1 vCPU-hours."]}}